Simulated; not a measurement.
{"formula": "Th2RuPt3Si4", "space_group": "P-4m2", "property": "plasma frequency and Fermi velocity", "method": {"name": "r²SCAN", "program": "The DFT code and BoltzTraP2 26.3.1", "known_error": "In our tests on 28 metals, its plasma frequencies missed the measured ones by 13% in the median and were mostly too high, most of all in the magnets Fe and FeSn, at 1.7 and 2.6 times the measured."}, "notes": ["BoltzTraP2 interpolated the bands from 288 irreducible k-points. The sums over the Fermi surface are at 300 K, without spin–orbit coupling. The plasma frequency is Drude's, unscreened. All electrons are taken to have one mean free path λ, which isn't calculated. Correlations that make electrons heavier are left out."], "structure": {"cell": {"a": 4.198, "c": 9.996}, "sites": [["Th", "2g", 0, 0.5, 0.2486], ["Ru", "1a", 0, 0, 0], ["Pt", "1b", 0.5, 0.5, 0], ["Pt", "2g", 0, 0.5, 0.6218], ["Si", "1c", 0.5, 0.5, 0.5], ["Si", "1d", 0, 0, 0.5], ["Si", "2g", 0, 0.5, 0.8691]], "relaxed_in": "r²SCAN", "starting_structure": "a calculated one from the Alexandria database"}, "values": {"plasma_frequency_eV": 3.45, "rms_fermi_velocity_1e5_m_per_s": 5.34, "resistivity_times_mean_free_path_1e-16_ohm_m2": 23.0, "lowest_plasma_frequency_eV": 2.23, "highest_plasma_frequency_eV": 3.92, "resistivity_times_mean_free_path_along_best_axis_1e-16_ohm_m2": 18.1, "resistivity_times_mean_free_path_along_worst_axis_1e-16_ohm_m2": 49.5}, "ground_state": {"method": "r²SCAN", "program": "dft", "energy_above_hull_meV_per_atom": 0, "magnetic_order": "none"}, "notes_on_the_results": {"notes": ["The plasma frequency is 3.92 eV in the ab plane and 2.23 along c, with a root mean square of 3.45. On their own k-mesh, these sums have 0.28 states per eV and atom at the Fermi level.", "The resistivity times λ is 18.1 × 10⁻¹⁶ Ω m² in the ab plane and 49.5 along c, with a harmonic mean of 23.0."]}, "run_times": {"this_property": ["r²SCAN single point with band energies (10 atoms, 256 k-points, bands at 50 k-points): 36 s on 4 vCPUs (Intel Xeon).", "r²SCAN single point with band energies, 4 runs (10 atoms, 256 k-points): from 16 s (bands at 126 k-points) to 27 s (bands at 320 k-points) on 16 vCPUs (Intel Xeon), summing to 93 s.", "BoltzTraP2, band interpolation and Boltzmann transport, 3 runs (10 atoms): from 3 s (5 bands, 126 irreducible k-points) to 5 s (5 bands, 288 irreducible k-points) on 4 vCPUs (AMD EPYC), summing to 12 s.", "Together these used 28 vCPU-minutes."]}}